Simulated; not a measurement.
{"formula": "SrAuIn", "space_group": "P-62m", "property": "Mössbauer parameters", "of": {"nucleus": "197Au"}, "method": {"name": "r²SCAN", "program": "dft", "known_error": "Those of linear gold(I) were 11 to 38% too small, and those of square-planar gold(III) up to 1.9 mm/s off, most of all where the measured one is near zero."}, "notes": ["Spin–orbit coupling is left out, which can move the gradients at and beside Au and In. In our tests it moved some heavy elements' by next to nothing, and Bi's in Bi₂Se₃ by over half.", "The line was fitted to shifts from −1.47 to +2.45 mm/s, so one outside that range may be further off."], "caution": "Some of these results are doubtful; see the notes after them.", "structure": {"cell": {"a": 7.913, "c": 4.374}, "sites": [["Sr", "3f", 0.4125, 0, 0], ["Au", "1a", 0, 0, 0], ["Au", "2d", "1/3", "2/3", 0.5], ["In", "3g", 0.758, 0, 0.5]], "relaxed_in": "r²SCAN", "starting_structure": "a calculated one from the Alexandria database"}, "values": {"sites": {"Au1": {"isomer_shift_mm_per_s": null, "quadrupole_splitting_mm_per_s": -0.39, "Vzz_1e21_V_per_m2": -3.65, "asymmetry": 0, "Vzz_axis": "along c"}, "Au2": {"isomer_shift_mm_per_s": null, "quadrupole_splitting_mm_per_s": 3.53, "Vzz_1e21_V_per_m2": 33.2, "asymmetry": 0, "Vzz_axis": "along c"}}}, "ground_state": {"method": "r²SCAN", "program": "dft", "energy_above_hull_meV_per_atom": 20, "magnetic_order": "none"}, "notes_on_the_results": {"notes": ["The parameters are for atoms at rest. Velocities are for the γ ray of 77.3 keV. The splitting has the sign of eQVzz, for the ground level's tabulated quadrupole moment Q of +547 mb (Stone, IAEA, INDC(NDS)-0833, 2021). A site's number counts its element's sites in the structure's order.", "At Au1 the isomer shift comes out as +4.23 mm/s.", "At Au1, a coarser mesh of k-points changes the quadrupole splitting by 0.04 mm/s.", "At Au2 the isomer shift comes out as +5.89 mm/s.", "By Löwdin's projections in the DFT code, Au1's d orbitals hold 9.60 electrons, and dxy + dx²−y² − (dxz + dyz)/2 − dz² is +0.05, with z along the axis of Vzz; Au2's d orbitals hold 9.67 electrons, and dxy + dx²−y² − (dxz + dyz)/2 − dz² is +0.01, with z along the axis of Vzz. These counts move charge from anions to cations, so they compare only between sites with like neighbours, and to about 0.03 electron. A positive imbalance makes Vzz more positive, but uneven p orbitals, which aren't counted, often outweigh it.", "The isomer shift is against a source in Pt, from the density at the nucleus by a straight line that is fitted to the measured shifts of 12 sites. It misses those by nearly a fifth of their range, so the shift isn't given as a value.", "The remaining notes are on the crystal's structure and ground state.", "The crystal lies 20 meV per atom above another structure of this formula, one from the Materials Project in space group Pnma."]}, "run_times": {"this_property": ["r²SCAN single point with electric field gradients (9 atoms, 2,299 k-points): 2.6 min on 4 vCPUs (Intel Xeon).", "r²SCAN single point with electric field gradients on a coarser k-mesh as a check (9 atoms, 960 k-points): 63 s on 4 vCPUs (Intel Xeon).", "r²SCAN single point (9 atoms, 539 k-points): 32 s on 4 vCPUs (AMD EPYC).", "Together these used 17 vCPU-minutes."]}}